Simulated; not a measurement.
{"formula": "K3YSi2O7", "space_group": "P6_3/mmc", "property": "lattice thermal conductivity", "of": {"temperature_K": 300}, "method": {"name": "harmonic phonons by finite displacements in r²SCAN", "program": "Our DFT code for the forces and phonopy 4.13 for the interpolation, with our own scripts for the force constants and sums", "known_error": "In our tests of r²SCAN, 11 of 136 crystals with a measured structure had an imaginary mode, and in 7 crystals whose lowest mode was at 20i to 73i cm⁻¹, VASP's lay within 9 cm⁻¹ of it."}, "notes": ["The remaining notes are on the crystal's structure and ground state.", "The gap in r²SCAN is typically 20 to 30% too narrow, by our tests."], "caution": "Some of these results are doubtful; see the notes after them.", "structure": {"cell": {"a": 5.775, "c": 14.102}, "sites": [["K", "2b", 0, 0, 0.25], ["K", "4f", "1/3", "2/3", 0.5882], ["Y", "2a", 0, 0, 0], ["Si", "4f", "1/3", "2/3", 0.133], ["O", "2c", "1/3", "2/3", 0.25], ["O", "12k", 0.1795, 0.359, 0.0965]], "relaxed_in": "r²SCAN", "starting_structure": "a calculated one from the Materials Cloud three-dimensional crystals database, as copied in the data set Massive Atomic Diversity"}, "values": {"conductivity_W_per_m_K": null}, "ground_state": {"method": "r²SCAN", "program": "our DFT code", "energy_above_hull_meV_per_atom": 0, "magnetic_order": "none"}, "notes_on_the_results": {"notes": ["No conductivity was calculated, since the Boltzmann equation needs every phonon to be real.", "There are imaginary modes at 2 of the 4 wavevectors that were calculated. The lowest calculated mode is 45i cm⁻¹ at Γ. It has 68% of its kinetic energy on O and 29% on K. O moves furthest. So the crystal would distort at 0 K, unless zero-point motion prevents it. Heat can make such a structure stable, which harmonic phonons can't show."]}, "run_times": {"this_property": ["Our DFT code, r²SCAN single point (26 atoms, 32 k-points): 18 s on 4 vCPUs (AMD EPYC).", "Our DFT code, r²SCAN single point, 46 runs: from 8 s (26 atoms, 32 k-points) to 20 s (52 atoms, 16 k-points) on 16 vCPUs (AMD EPYC), summing to 11 min.", "Our DFT code, r²SCAN DFPT permittivity and Born charges with their ground state (26 atoms, 32 k-points, further k-points of its own for the field's response): 15 s on 16 vCPUs (AMD EPYC).", "phonopy, phonon spectrum and thermal properties from given force constants (26 atoms): 6 s on 4 vCPUs (AMD EPYC).", "phonopy, phonon density of states from given force constants (26 atoms): 3 s on 4 vCPUs (AMD EPYC).", "Together these used 3.0 vCPU-hours."]}}